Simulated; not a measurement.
{"title": "Selective deposition: a molecule's loss from a full layer of SiMe₂(NMe₂)₂ [bis(dimethylamino)dimethylsilane] on bare Co(0001), by H₂O [water]", "notation": "A star marks what is bound to the surface. Where an atom or a bond is called the face's, it may be the layer's.", "scope": "Only a few sorts of loss were searched, and “the by-product” is whatever leaves the layer. The co-reactant has to react within the layer. Any that splits elsewhere on the metal and diffuses in is left out. No other isomer of what leaves was searched.", "series": [{"series": "Selective deposition: a molecule's loss from a layer of SiMe₂(NMe₂)₂ [bis(dimethylamino)dimethylsilane] on each surface, by H₂O [water]", "what_changes": "the surface"}, {"series": "Selective deposition: a molecule's loss from a layer of each inhibitor on bare Co(0001), by H₂O [water]", "what_changes": "the inhibitor"}, {"series": "Selective deposition: a molecule's loss from a layer of SiMe₂(NMe₂)₂ [bis(dimethylamino)dimethylsilane] on bare Co(0001), by each co-reactant", "what_changes": "the co-reactant"}], "method": {"slab": "The slab was cut from the bulk crystal, with 4 atomic layers. The lowest 2 are held at the bulk's places. Its pattern was then repeated in a wider cell. It carries a layer of SiC₆H₁₇N₂ from SiMe₂(NMe₂)₂, held by C–Co and N–Co bonds (SiMe₂(NMe₂)₂ → SiC₆H₁₇N₂* + ½ H₂), with 1 in the cell, or 0.7 per nm². Learned potentials proposed that packing, and it's full by our own criterion. For each sort of loss up to three molecules were tried, from the half that the potential finds better held (or the nearest pairs, for a disulfide), and the easiest is given. A weaker one may go sooner, and the last ones later. For this record DFT relaxed all but the 56 held atoms of the slab's 138 (Co₁₁₂SiC₆H₁₇N₂), in a periodic cell of 13.03 by 13.03 Å at 120° (1.47 nm²) that is 27.5 Å high.", "dft": "Plane-wave PAW DFT in our DFT code, with a cutoff of 540 eV (around which the plane waves fade out), a 2×2 mesh of k-points shifted from Γ by 0.5 and 0.5 of a step, Gaussian smearing of 0.2 eV and a dipole correction. Each gas is one molecule in a box, at the same cutoff. Structures were converged on r²SCAN+rVV10's own forces, to 0.03 eV/Å unless a doubt says otherwise, by our optimiser, in which a learned potential only chooses the next point. Each energy is then a single point with a search for lower electronic states, magnetic ones included. That search keeps the slab's magnetic order.", "search_for_poses": "The bound state is the lowest unreacted one that the searches for reactions met, so only places near the reacting sites were tried.", "search_for_reactions": "The sorts of reaction were chosen by rule, from the molecule's groups and the face's sites. Each was searched with the potential PET-MAD (PET-MAD-S 1.6, learned from r²SCAN without spin), with D3(BJ) added, from many docked starts at a few sites of each kind, by climbing from half-made bonds and by driving them. DFT followed the likeliest paths of the likeliest sorts, going by their tops and by how firmly their products are held. A product is its own path's, and a lower one may lie at another site. A saddle has a negative curvature in DFT, and was followed down on both sides. No barrier was searched for between the gas, the bound state and a path's own start. A lower path, or another reaction altogether, may exist.", "states": "All of these are r²SCAN+rVV10's, unless a key names another method. An atom's number is its place in the cell, and a bonded neighbour is any atom within about 1.3 times the sum of the covalent radii, which at a saddle can be a mere contact. Energies count from the surface before the step, with any arriving gas far away. An imaginary wavenumber is from DFT's curvature along a direction that the optimiser's model gave, so its size is a lower limit. Atoms' moments are Hirshfeld's. Where a molecule has no bound empty level, its LUMO is a state of its box. A d band's centre is taken from 10 eV below the Fermi level to 5 eV above. The dipole is the whole cell's, and is positive where its positive end is on top. Lists of vibrations hold the other atoms still, and so can give a smaller imaginary one. Positions are those of the molecule and the atoms that hold it, with the vacuum along +z."}, "known_errors": ["This method's transition states missed our check against measurements: r²SCAN+rVV10 put 18 of 19, mostly of small molecules on silicon and metals, lower against the gas than experiments do, and was off by 0.38 eV on average (76% of their mean size, or 3.7 decades in a rate at 250 °C), and rev-vdW-DF2 by 0.30 eV (59%). A second check judged r²SCAN+rVV10's mean errors by pass marks that we fixed beforehand. Its measurements are mostly of small molecules, and its desorptions mostly of weakly bound ones, near 200 K. The 55 free-energy barriers to desorption from metals were 22% off, mostly too high, which passes, but is no better than guessing one value for all (rev-vdW-DF2 was 30% off, mostly too low, and misses). Without Au and Ag r²SCAN+rVV10's error is 32%, which would miss. The 31 on bare oxides and graphite were 18% off, which passes (rev-vdW-DF2 was 29% off, and misses). The 20 prefactors of desorption were 1.5 decades off, mostly too high, which only just passes, but is no better than guessing one value for all. The 16 free-energy barriers to a first reaction on metals were 26% off, mostly too low, which misses (rev-vdW-DF2 was 26% off, mostly too low, and misses). The 14 free-energy barriers to a layer's decomposition on metals were 51% off, mostly too high, which misses, and is no better than guessing one value for all (rev-vdW-DF2 was 50% off, and misses). The worst was four times too high, in a perfect layer that left its fragments no free site, and 3 more layers gave no value. The 10 chances that a precursor reacts at a collision were 4.2 decades off, too high in 8, which misses, and is no better than guessing one value for all (rev-vdW-DF2 was 4.0 decades off, too high in 8, and misses). About half of those references are our estimates from the dose that saturates a face, whereas the calculation is for its best site. The 12 chances that H₂ or CH₄ reacts at a collision with a metal were 1.6 decades off, too high in 12, which passes (rev-vdW-DF2 was 1.0 decades off, too high in 10, and passes). The 43 full layers' densities were 27% off, which misses. On metals the outcome was right for 42 of 43 molecules that react on heating, and 18 of 27 that leave whole, which misses. Another 5 of its slowest cases hadn't ended. No rate was checked for a precursor of Mo, Ru or Hf, on a native oxide, or for any precursor on a layer.", "Four cases with cobalt's spin, three of them on its oxide, were repeated in VASP as r²SCAN+rVV10 single points. Of their 14 energies, 12 agree within 0.03 eV (by 1% of their mean size, on average). The other two are 0.4 and 1.1 eV higher in VASP (32% and 24%), which kept another spin in the first, and probably another electronic state in the second. Two repeats on the metal didn't finish.", "Outside the rates, energies are electronic ones, extrapolated to no smearing, with no zero-point, thermal or entropy terms and no spin–orbit coupling. They hold for this slab and coverage, and the slab's size wasn't varied for this case.", "The layer is one small, perfect patch, and its neighbours' rearranging adds noise to every energy. A molecule beside a gap, a step or an earlier loss may go much sooner. One that has made further bonds to the face or to its neighbours, which this layer leaves out, may go much later.", "These are calculated steps on ideal slabs, and no forecast of whether or where a film grows, even where the methods agree. A rule that we built on such steps called 22 of 50 published cases of selective deposition rightly (44%), where always saying “no selectivity” gets 25."], "binding": {"value": {"quantity": "adsorption energy, which is negative where it binds. With its sign turned it's the barrier to desorption, if none lies in the way of adsorption", "eV": {"r²SCAN+rVV10": -0.49, "optB88-vdW": -0.41, "rev-vdW-DF2": -0.39, "RPBE": 0.02}}, "held_by": "no bond or hydrogen bond, going by distances", "shortest_distances_Å": {"its O to the face's Co": 2.25}, "states": {"the surface alone": {"bonded_neighbours_Å": {"Co95": "9 Co at 2.39 to 2.50"}, "bader_charges_e": {"Co95": -0.03}, "moments_muB": {"cell": 200.2, "Co95": 1.82}, "work_function_eV": 3.71, "d_band_centres_from_the_fermi_level_eV": {"Co95": -1.75}, "cell's_moment_by_method_muB": {"r²SCAN+rVV10": 200.2, "rev-vdW-DF2": 185.6, "optB88-vdW": 184.9, "RPBE": 187.6}, "dipole_e_Å": 1.17}, "the free molecule": {"bonded_neighbours_Å": {"O139": "H140 0.96, H141 0.96", "H140": "O139 0.96"}, "bader_charges_e": {"O139": -1.13, "H140": 0.57}, "homo_lumo_gap_eV": {"r²SCAN+rVV10": 7.22}}, "the bound molecule": {"bonded_neighbours_Å": {"Co95": "9 Co at 2.45 to 2.51", "O139": "H140 0.97, H141 0.97", "H140": "O139 0.97"}, "bader_charges_e": {"Co95": 0.14, "O139": -1.18, "H140": 0.58, "sum over the atoms from the gas": -0.01}, "moments_muB": {"cell": 200.21, "Co95": 1.82, "O139": -0.01, "H140": -0.01}, "work_function_eV": 3.55, "dipole_e_Å": 1.3}}, "vibrations": {"method": "r²SCAN+rVV10, harmonic, with imaginary wavenumbers written as negative", "moving_atoms": "H2O", "zero_point_energy_less_the_reactants_eV": 0.07, "wavenumbers_per_cm": [3749, 3653, 1595, 468, 454, 183, 147, 103, 79]}, "positions_Å": "Co95 14.91 5.93 12.11; O139 14.94 5.94 14.36; H140 14.78 6.89 14.47; H141 15.90 5.84 14.46"}, "reactions": [{"sort": "the group's replacement by the co-reactant", "equation": "C₆H₁₇N₂Si* + H₂O → SiMe₂(NMe₂)₂ + OH*", "reacting_bonds": {"where_the_path's_search_began": "at a Co atom bonded to nine Co, for the first molecule that was tried", "bonds_to_form": ["H140–C118"], "bonds_to_break": ["O139–H140"], "pairs_that_the_search_drew_together": ["O139–Co94"], "bonds_free_to_break_or_stay": ["C118–Co89", "N122–Co111", "N131–Co112"]}, "outcome": "One saddle was found on the path.", "values": [{"quantity": "barrier, from the bound molecule to the highest saddle", "eV": {"r²SCAN+rVV10": 1.02, "optB88-vdW": 1.03, "rev-vdW-DF2": 1.05, "RPBE": 1.18}, "agreement": "The slab's 3 methods with dispersion span 0.03 eV, or 3% of r²SCAN+rVV10's value."}, {"quantity": "energy of the highest saddle, from the reactants apart", "eV": {"r²SCAN+rVV10": 0.53, "optB88-vdW": 0.61, "rev-vdW-DF2": 0.65, "RPBE": 1.19}}, {"quantity": "reaction energy with all the products on the surface, from the reactants apart", "eV": {"r²SCAN+rVV10": -1.11, "optB88-vdW": -0.94, "rev-vdW-DF2": -0.8, "RPBE": -0.46}}, {"quantity": "reaction energy with the by-product in the gas, from the reactants apart", "eV": {"r²SCAN+rVV10": 0.34, "optB88-vdW": 0.29, "rev-vdW-DF2": 0.31, "RPBE": -1.5}}, {"quantity": "desorption energy of the by-product, which includes the surface's relaxation afterwards, with no barrier searched for", "eV": {"r²SCAN+rVV10": 1.45, "optB88-vdW": 1.23, "rev-vdW-DF2": 1.11, "RPBE": -1.04}}], "states": [{"state": "the path's start", "is": "a minimum", "energy_eV": -0.49, "lengths_Å": {"H140–C118": 4.13, "O139–H140": 0.97, "O139–Co94": 3.43, "C118–Co89": 2.04, "N122–Co111": 2.2, "N131–Co112": 2.2}, "bonded_neighbours_Å": {"Co89": "C118 2.04, 9 Co at 2.38 to 2.53, Si113 2.82", "Co94": "9 Co at 2.43 to 2.51", "Co111": "N122 2.20, 9 Co at 2.46 to 2.57", "Co112": "N131 2.20, 9 Co at 2.46 to 2.57", "C118": "H119 1.11, H120 1.11, Si113 1.89, Co89 2.04", "N122": "C121 1.48, C123 1.48, Si113 1.80, Co111 2.20", "N131": "C130 1.48, C132 1.48, Si113 1.80, Co112 2.20", "O139": "H140 0.97, H141 0.97", "H140": "O139 0.97"}, "bader_charges_e": {"Co89": 0.08, "Co94": 0.09, "Co111": 0.14, "Co112": 0.14, "C118": -1.15, "N122": -1.45, "N131": -1.44, "O139": -1.18, "H140": 0.58, "sum over the atoms from the gas": -0.01}, "moments_muB": {"cell": 200.21, "Co89": 1.68, "Co94": 1.81, "Co111": 1.8, "Co112": 1.8, "C118": 0.02, "N122": 0.01, "N131": 0.01, "O139": -0.01, "H140": -0.01}, "work_function_eV": 3.55, "dipole_e_Å": 1.3}, {"state": "the saddle", "is": "a saddle", "energy_eV": 0.53, "lengths_Å": {"H140–C118": 1.41, "O139–H140": 1.22, "O139–Co94": 2.67, "C118–Co89": 2.3, "N122–Co111": 2.18, "N131–Co112": 2.18}, "angles_deg": {"O139–H140–C118": 167, "Co89–C118–H140": 76}, "imaginary_wavenumber_per_cm": 1269, "bonded_neighbours_Å": {"Co89": "C118 2.30, 9 Co at 2.45 to 2.55", "Co94": "9 Co at 2.33 to 2.58", "Co111": "N122 2.18, 9 Co at 2.46 to 2.55", "Co112": "N131 2.18, 9 Co at 2.46 to 2.55", "C118": "H120 1.10, H119 1.11, Si113 1.84, Co89 2.30", "N122": "C121 1.48, C123 1.48, Si113 1.79, Co111 2.18", "N131": "C130 1.48, C132 1.48, Si113 1.79, Co112 2.18", "O139": "H141 0.97, H140 1.22, Co90 2.06, Co95 2.17", "H140": "O139 1.22"}, "bader_charges_e": {"Co89": 0.11, "Co94": 0.03, "Co111": 0.14, "Co112": 0.13, "C118": -1.19, "N122": -1.44, "N131": -1.45, "O139": -1.2, "H140": 0.49}, "moments_muB": {"cell": 200.38, "Co89": 1.79, "Co94": 1.83, "Co111": 1.79, "Co112": 1.78, "C118": 0.0, "N122": 0.01, "N131": 0.01, "O139": 0.05, "H140": 0.0}, "work_function_eV": 3.55, "dipole_e_Å": 1.3, "other_bonds_since_the_reactants": "Co90–O139 and Co95–O139 formed"}, {"state": "the path's end", "is": "a minimum", "energy_eV": -1.11, "lengths_Å": {"H140–C118": 1.1, "O139–H140": 3.16, "O139–Co94": 3.21, "C118–Co89": 3.33, "N122–Co111": 2.24, "N131–Co112": 2.24}, "bonded_neighbours_Å": {"Co89": "9 Co at 2.36 to 2.50", "Co94": "9 Co at 2.36 to 2.50", "Co111": "N122 2.24, 9 Co at 2.47 to 2.56", "Co112": "N131 2.24, 9 Co at 2.47 to 2.56", "C118": "H120 1.09, H119 1.09, H140 1.10, Si113 1.86", "N122": "C121 1.48, C123 1.48, Si113 1.79, Co111 2.24", "N131": "C130 1.48, C132 1.48, Si113 1.79, Co112 2.24", "O139": "H141 0.96, Co95 1.99, Co90 1.99, Co91 2.00", "H140": "C118 1.10"}, "bader_charges_e": {"Co89": -0.04, "Co94": -0.02, "Co111": 0.14, "Co112": 0.13, "C118": -0.8, "N122": -1.45, "N131": -1.45, "O139": -1.23, "H140": 0.03}, "moments_muB": {"cell": 200.28, "Co89": 1.81, "Co94": 1.81, "Co111": 1.8, "Co112": 1.79, "C118": -0.01, "N122": 0.01, "N131": 0.01, "O139": 0.1, "H140": -0.01}, "work_function_eV": 3.42, "dipole_e_Å": 1.41, "other_bonds_since_the_reactants": "Co90–O139, Co91–O139 and Co95–O139 formed, and Co89–Si113 parted"}, {"state": "the surface after the step", "is": "a minimum", "lengths_Å": {"O139–Co94": 3.21}, "bonded_neighbours_Å": {"Co89": "9 Co at 2.39 to 2.47", "Co94": "9 Co at 2.36 to 2.50", "Co111": "9 Co at 2.39 to 2.47", "Co112": "9 Co at 2.39 to 2.47", "O139": "H141 0.96, Co90 1.98, Co95 1.98, Co91 1.99"}, "bader_charges_e": {"Co89": -0.03, "Co94": -0.01, "Co111": -0.03, "Co112": -0.03, "O139": -1.23}, "moments_muB": {"cell": 200.31, "Co89": 1.8, "Co94": 1.81, "Co111": 1.8, "Co112": 1.79, "O139": 0.1}, "work_function_eV": 4.78, "cell's_moment_by_method_muB": {"r²SCAN+rVV10": 200.3, "rev-vdW-DF2": 186.4, "optB88-vdW": 185.7, "RPBE": 188.3}, "dipole_e_Å": 0.3, "other_bonds_since_the_reactants": "Co90–O139, Co91–O139 and Co95–O139 formed"}, {"state": "the leaving gas", "is": "a molecule of SiC₆H₁₈N₂", "lengths_Å": {"H140–C118": 1.09}, "bonded_neighbours_Å": {"C118": "H119 1.09, H140 1.09, H120 1.09, Si113 1.87", "N122": "C123 1.45, C121 1.45, Si113 1.72", "N131": "C130 1.45, C132 1.45, Si113 1.72", "H140": "C118 1.09"}, "bader_charges_e": {"C118": -0.73, "N122": -1.53, "N131": -1.53, "H140": 0.0}, "homo_lumo_gap_eV": {"r²SCAN+rVV10": 4.7}}], "vibrations_at_its_top": {"method": "r²SCAN+rVV10, harmonic, with imaginary wavenumbers written as negative", "moving_atoms": "C6H19N2OSi", "zero_point_energy_less_the_reactants_eV": -0.04, "wavenumbers_per_cm": [3729, 3134, 3107, 3103, 3097, 3068, 3046, 3028, 3027, 3023, 3015, 3013, 3005, 2967, 2956, 2944, 2943, 2924, 1499, 1490, 1488, 1480, 1479, 1474, 1460, 1456, 1450, 1450, 1443, 1440, 1435, 1415, 1408, 1377, 1274, 1249, 1231, 1230, 1165, 1161, 1114, 1105, 1103, 1097, 1024, 1020, 982, 917, 910, 881, 817, 777, 742, 698, 686, 674, 609, 523, 492, 474, 449, 437, 404, 390, 367, 351, 337, 319, 307, 285, 282, 276, 246, 243, 235, 223, 190, 187, 157, 145, 141, 138, 108, 75, 70, 46, -1272]}, "positions_Å": {"the saddle": "Co89 -0.87 2.73 12.22; Co90 -0.47 5.17 11.98; Co94 1.45 3.45 11.93; Co95 1.85 5.87 12.15; Co111 -3.29 1.90 12.18; Co112 -1.37 0.23 12.17; Si113 -1.78 1.62 14.91; C114 -1.88 1.48 16.79; H115 -2.24 2.42 17.22; H116 -2.54 0.68 17.14; H117 -0.89 1.30 17.21; C118 -0.58 2.95 14.50; H119 -0.97 3.70 15.21; H120 0.36 2.60 14.94; C121 -4.53 1.23 14.92; N122 -3.43 2.05 14.36; C123 -3.72 3.44 14.78; H124 -5.48 1.60 14.52; H125 -4.44 0.19 14.61; H126 -4.55 1.29 16.01; H127 -4.71 3.73 14.41; H128 -2.99 4.14 14.37; H129 -3.73 3.54 15.87; C130 -2.01 -1.14 14.84; N131 -1.24 0.01 14.33; C132 0.16 -0.21 14.78; H133 -1.57 -2.06 14.44; H134 -3.04 -1.11 14.51; H135 -1.97 -1.20 15.94; H136 0.83 0.57 14.41; H137 0.52 -1.17 14.37; H138 0.23 -0.27 15.87; O139 0.57 5.18 13.76; H140 0.01 4.11 13.95; H141 0.26 5.86 14.37", "the surface after the step": "Co89 -0.93 2.68 11.98; Co90 -0.50 5.06 12.07; Co91 -0.01 7.59 12.07; Co94 1.42 3.46 11.97; Co95 1.93 5.91 12.07; Co111 -3.25 1.89 11.99; Co112 -1.39 0.27 11.99; O139 0.47 6.19 13.38; H141 0.47 6.18 14.34"}}], "rates": {"about": "Rates are by transition-state theory, from each named method's energies on r²SCAN+rVV10's structures, with a value for each temperature. The spread is the range of the methods' logarithms. rev-vdW-DF2 and optB88-vdW are close kin, so their agreement shows little. Gases are ideal, with their translation, rigid rotation, symmetry number and spin. Calculated vibrations are r²SCAN+rVV10's harmonic ones, of the whole molecule and of the surface's light atoms that it engages. A small imaginary one counts as real, and any under 50 cm⁻¹ is raised to that. Every site is taken to cover 0.2 nm², to match the calculated one, to ignore its neighbours and to trap each molecule that strikes it while it's empty. Desorption follows from that by detailed balance. “At once” marks a constant over kT/h, about 10¹³ s⁻¹, where this theory fails and no spread is given. A reaction's rate is how fast an unreacted site is converted for good, if that were its only reaction. A layer's group that leaves as a molecule counts as lost only once it's in the gas. The rate includes the wait for a molecule, so it can't exceed the collisions, and methods that all reach that limit may still differ on the barrier. Tunnelling, other conformers and a weakly bound molecule's free gliding are left out, so the spread isn't the whole error. These are single steps on an ideal face, and not rates of growth.", "celsius": [150, 250, 350, 450], "gas_pressure_Pa": 10, "log10_collisions_with_a_site_per_second": [4.8, 4.7, 4.7, 4.7], "the_whole_molecule": {"vibrations": "calculated", "entropy_of_adsorption_J_per_mol_K_at_250_C_and_1_bar": -124, "desorption": {"log10_prefactor_per_second_at_250_C": 15.0, "arrhenius_activation_energy_eV_at_250_C": {"r²SCAN+rVV10": 0.38, "rev-vdW-DF2": 0.29, "optB88-vdW": 0.31}, "log10_rate_constant_per_second": {"r²SCAN+rVV10": [10.4, 11.3, 11.9, 12.3], "rev-vdW-DF2": [11.5, 12.2, 12.6, 12.9], "optB88-vdW": [11.3, 12.0, 12.5, 12.8], "spread": [1.1, 0.9, 0.7, 0.6]}}, "log10_share_of_sites_taken_if_it_did_not_react": {"r²SCAN+rVV10": [-5.6, -6.5, -7.2, -7.6], "rev-vdW-DF2": [-6.8, -7.5, -7.9, -8.3], "optB88-vdW": [-6.5, -7.3, -7.8, -8.1], "spread": [1.2, 1.0, 0.7, 0.7]}}, "reactions": [{"equation": "C₆H₁₇N₂Si* + H₂O → SiMe₂(NMe₂)₂ + OH*", "vibrations": "calculated", "over_its_transition_state_from_the_bound_molecule": {"log10_prefactor_per_second_at_250_C": 11.4, "arrhenius_activation_energy_eV_at_250_C": {"r²SCAN+rVV10": 0.89, "rev-vdW-DF2": 0.92, "optB88-vdW": 0.9}, "log10_rate_constant_per_second": {"r²SCAN+rVV10": [0.8, 2.8, 4.2, 5.2], "rev-vdW-DF2": [0.5, 2.5, 4.0, 5.0], "optB88-vdW": [0.7, 2.7, 4.1, 5.1], "spread": [0.3, 0.3, 0.2, 0.2]}}, "log10_reverse_rate_constant_per_second": {"r²SCAN+rVV10": [-5.7, -2.2, 0.1, 1.8], "rev-vdW-DF2": [-3.5, -0.5, 1.6, 3.1], "optB88-vdW": [-4.7, -1.5, 0.8, 2.4], "spread": [2.2, 1.7, 1.5, 1.3]}, "desorption_of_its_by_product": {"log10_prefactor_per_second_at_250_C": 20.4, "arrhenius_activation_energy_eV_at_250_C": {"r²SCAN+rVV10": 1.37, "rev-vdW-DF2": 1.03, "optB88-vdW": 1.15}, "log10_rate_constant_per_second": {"r²SCAN+rVV10": [4.0, 7.2, 9.3, 10.8], "rev-vdW-DF2": [8.1, 10.5, 12.0, 13.1], "optB88-vdW": [6.6, 9.3, 11.0, 12.3], "spread": [4.1, 3.3, 2.7, 2.3]}}, "log10_chance_that_a_colliding_molecule_reacts_before_it_leaves": {"r²SCAN+rVV10": [-9.6, -8.5, -7.7, -7.1], "rev-vdW-DF2": [-11.1, -9.7, -8.7, -7.9], "optB88-vdW": [-10.6, -9.3, -8.3, -7.7], "spread": [1.5, 1.2, 1.0, 0.8]}, "log10_rate_per_site_per_second": {"r²SCAN+rVV10": [-4.8, -3.7, -3.0, -2.4], "rev-vdW-DF2": [-6.3, -4.9, -4.0, -3.3], "optB88-vdW": [-5.8, -4.5, -3.7, -3.0], "spread": [1.5, 1.2, 1.0, 0.9]}}]}, "run_times": ["r²SCAN+rVV10 relaxation in our DFT code, with the learned potential PET-OMat choosing the steps, 2 runs (138 atoms): 1,026 to 2,810 s each on 32 vCPUs (Intel Xeon).", "r²SCAN+rVV10 single point in our DFT code, with a search for lower electronic states, 7 runs (114 to 141 atoms): 440 to 1,852 s each on 32 vCPUs (AMD EPYC, Intel Xeon).", "r²SCAN+rVV10 relaxation of a molecule in our DFT code, with the learned potential PET-MAD choosing the steps, 2 runs (3 to 27 atoms): 14 to 172 s each on 8 vCPUs (AMD EPYC, Intel Xeon).", "r²SCAN+rVV10 single point of a molecule in our DFT code, with a search for lower electronic states, 2 runs (3 to 27 atoms): 15 to 43 s each on 8 vCPUs (AMD EPYC).", "search for the step's paths with the learned potential PET-MAD and D3(BJ) (141 atoms): 3,062 s on 32 vCPUs (Intel Xeon).", "r²SCAN+rVV10 search for saddles and their ends in our DFT code, with the learned potential PET-MAD choosing the steps (141 atoms): 6,422 s on 32 vCPUs (AMD EPYC).", "r²SCAN+rVV10 relaxation in our DFT code, with the learned potential PET-MAD choosing the steps, 2 runs (114 to 141 atoms): 1,916 to 2,581 s each on 32 vCPUs (Intel Xeon).", "anneals by molecular dynamics, and relaxations with a learned potential, and not DFT (114 atoms): 36 s on one shared H100.", "rev-vdW-DF2 single point of a molecule in our DFT code, with a search for lower electronic states, 2 runs (3 to 27 atoms): 9 to 87 s each on 8 vCPUs (AMD EPYC, Intel Xeon).", "optB88-vdW single point of a molecule in our DFT code, with a search for lower electronic states, 2 runs (3 to 27 atoms): 16 to 81 s each on 8 vCPUs (AMD EPYC, Intel Xeon).", "RPBE single point of a molecule in our DFT code, with a search for lower electronic states, 2 runs (3 to 27 atoms): 6 to 53 s each on 8 vCPUs (AMD EPYC, Intel Xeon).", "rev-vdW-DF2 single point in our DFT code, with a search for lower electronic states (138 atoms): 768 s on 32 vCPUs (Intel Xeon).", "optB88-vdW single point in our DFT code, with a search for lower electronic states (138 atoms): 223 s on 32 vCPUs (AMD EPYC).", "RPBE single point in our DFT code, with a search for lower electronic states (138 atoms): 214 s on 32 vCPUs (AMD EPYC).", "rev-vdW-DF2 single points on 4 structures in our DFT code, with a search for lower electronic states (141 atoms): 971 s on 32 vCPUs (AMD EPYC).", "optB88-vdW single points on 4 structures in our DFT code, with a search for lower electronic states (141 atoms): 2,221 s on 32 vCPUs (Intel Xeon).", "RPBE single points on 4 structures in our DFT code, with a search for lower electronic states (141 atoms): 1,325 s on 32 vCPUs (Intel Xeon).", "r²SCAN+rVV10 force constants by finite differences in our DFT code, 10 runs (114 to 141 atoms): 974 to 13,023 s each on 32 vCPUs (AMD EPYC, Intel Xeon).", "r²SCAN+rVV10 force constants by finite differences in our DFT code, 2 runs (3 to 27 atoms): 57 to 5,056 s each on 8 vCPUs (AMD EPYC, Intel Xeon)."]}